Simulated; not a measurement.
{"formula": "SrIn6Sn", "space_group": "Cmmm", "property": "optical response and colour of a metal", "method": {"name": "r²SCAN", "program": "dft", "known_error": "In our tests on 21 metals, its reflectance near 633 nm missed the measured one by 4 percentage points in the median, but by 19 to 28 in copper, TiN and AuAl₂, and in an earlier test by 38 in VN."}, "notes": ["The spectrum is that of independent particles, without local fields or spin–orbit coupling. The free electrons' damping isn't calculated, but taken as 0.1 eV. The transitions between bands are smeared by 0.1 eV, and their lifetimes, which would smooth peaks and dips, are left out.", "A reflectance is a flat surface's at normal incidence, and the colour is that of its mirror reflection in daylight. They and ε are means over polarisations. The film is free-standing and has that mean ε, and the sunlight is AM1.5G. The sphere is far smaller than the wavelength, and a value for a range is a mean over photon energy.", "The lowest plasmon is taken as the first energy at which ε₁ rises through zero with an ε₂ under 2, or under 5 if that zero is sharp. The strongest peak of energy loss can lie far higher. Over 8 eV ε₁ often grazes zero, so the plasmon can be many eV wide, and another zero could have counted. Its energy hasn't been tested against measurement.", "The remaining notes are on the crystal's structure and ground state.", "r²SCAN puts grey tin, the reference for Sn, about 0.1 eV per atom too far below white tin, the metal (against the real difference in Mehl et al., arXiv:2010.07168). So a metal's formation energy can be about 0.1 eV too high for each Sn atom, as our fit to measured intermetallics also finds, with a wide scatter. That changes its energy above the hull only where elemental Sn is a competing phase."], "structure": {"cell": {"a": 7.173, "b": 11.382, "c": 5.417}, "sites": [["Sr", "2a", 0, 0, 0], ["In", "4e", 0.25, 0.25, 0], ["In", "4h", 0.2918, 0, 0.5], ["In", "4j", 0, 0.2186, 0.5], ["Sn", "2b", 0.5, 0, 0]], "relaxed_in": "r²SCAN", "starting_structure": "a calculated one from the Alexandria database"}, "values": {"unscreened_plasma_energy_of_free_electrons_eV": 6.22, "least_unscreened_plasma_energy_over_polarisations_eV": 5.95, "polarisation_of_plasmon_and_onset": "along c", "lowest_plasmon_eV": 11.16, "interband_onset_eV": null, "reflectance_percent": {"450 nm": 83, "550 nm": 83, "633 nm": 84, "650 nm": 84}, "permittivity_at_633_nm": {"ε1": -30, "ε2": 18}, "interband_ε2": {"0.5 eV": 181, "0.75 eV": 102, "1 eV": 74, "1.25 eV": 54, "1.5 eV": 32, "2 eV": 17, "3 eV": 5.9, "5 eV": 2.7}, "plasmonic_quality_−ε1/ε2_at_633_nm": 1.6, "colour_CIELAB": {"L*": 93, "a*": 1, "b*": 0, "C*": 1}, "sunlight_absorbed_by_an_opaque_piece_percent": 16, "daylight_through_a_10_nm_film_percent": 18, "width_of_hyperbolic_range_eV": 0.0, "absorption_of_a_small_sphere_in_water_um2_per_um3": {"400 to 700 nm": 7.8, "700 to 1350 nm": 1.6}, "mean_interband_ε2_from_800_to_2500_nm": 80}, "ground_state": {"method": "r²SCAN", "program": "dft", "energy_above_hull_meV_per_atom": 94, "magnetic_order": "none"}, "notes_on_the_results": {"notes": ["The free electrons' plasma energy is 6.22 eV (6.0 along a, 5.9 along b and 6.7 along c). The plasmon is given for light polarised along c, where the crystal conducts best. With the transitions between bands, the lowest plasmon lies at 11.16 eV, where that polarisation's ε₁ rises through zero and ε₂, with the free electrons' part, is 0.17.", "For light polarised along c, the ε₂ of the transitions between bands is already over 1 at 0.3 eV, the lowest energy that is looked at, so no onset is given. A clear window, in which it stays under 1 just above the plasmon, is looked for only where the plasmon lies under 5 eV.", "At 633 nm, depending on the polarisation, it reflects 83% along a, 80% along b and 88% along c, a contrast of 7 points by the unrounded values.", "The absorption of a small sphere of it in water has no strong, clear peak between 0.5 and 5 eV, but rises to 147 μm² per μm³ by 5 eV. The sphere's plasmon needs ε₁ near −3.5 and a small ε₂."]}, "run_times": {"this_property": ["r²SCAN single point with independent-particle optics (8 atoms, 256 k-points, 64-point k-mesh for the optics, 119 bands, k·p interpolation between the k-points): 85 s on 4 vCPUs (AMD EPYC)."]}}